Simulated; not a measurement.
{"property": "hyperfine couplings of a paramagnetic defect, as ESR and ENDOR would see them", "host": "4H-SiC", "formula": "SiC", "defect": "C on a site of Si next to a vacancy of Si", "symbol": "C_Si–v_Si", "charge": -1, "spin_S": "3/2", "lies_on": "the hexagonal site of Si and the quasi-cubic site of Si", "method": "Every coupling is calculated by DFT, and not measured, in the plane-wave PAW program VASP 6.6.1 (a patched build), with the tensors as in Szász, Hornos, Marsman and Gali (Phys. Rev. B 88, 075202). Each is under its method's name: the screened hybrid HSE06; DD-PBE0, an unscreened hybrid with a share of 1/ε∞ = 0.151 of exact exchange (with ε∞ from r²SCAN in our DFT code); the meta-GGA r²SCAN; or the GGA PBEsol. With less exact exchange a trapped carrier tends to spread further. The cell has 160 sites, on r²SCAN's lattice from our DFT code, with the Γ point alone, a cutoff of 400 eV and the PAW files C and Si_GW. The starting structure and the spin came from an earlier search over sites, shapes and spins, in r²SCAN and HSE06 in our DFT code. HSE06 relaxed it at that spin, aiming at forces under 0.05 eV/Å. Each method was then made self-consistent at that one structure and spin, from HSE06's orbitals. To show the one k-point's error, which is probably smaller in the hybrids, PBEsol was also run on a 2×2×2 Monkhorst–Pack mesh. The contact term includes VASP's perturbative term for the core's polarisation at C, which VASP finds with a GGA's potential in every method. It leaves out the frozen core's polarisation at Si. The calculation is scalar-relativistic, with no spin–orbit coupling, and so has no g shift and no orbital term. It has no vibrations either. Nuclear spins, moments and abundances are from EasySpin's table, after Stone (IAEA INDC(NDS)-0658 and 0650).", "lab_check": "For nuclei other than transition-metal guests' own, the method passed its check against 73 measured couplings of 45 centres: HSE06's median error in a coupling's size was 7%, with 65 within 30%. DD-PBE0's was 7%, r²SCAN's 10% and PBEsol's 19%. HSE06's median error in 16 measured quadrupole couplings' sizes was 8%, and 58 of 71 centres had the point group of their source's model. Signs weren't checked, and many of the measured values were read from abstracts or from others' tables. Another 8 measured centres have no finished calculation.", "known_error": "In tests in HSE06 on a few centres, the largest coupling of the atom with the most spin changed by up to 7% in a cell twice as large (5 centres, in SiC, AlN, Si₃N₄ and HfO₂), by up to 3% with a higher cutoff and finer grids (9 centres), and by under 1% when relaxed further (10). In the first two of those tests, weaker couplings changed by up to 11% and 6%. All of those were at the Γ point. For five more centres in smaller cells of InGaZnO₄, In₂O₃ and ZnO, three of them at a mean-value point, the higher cutoff and finer grids changed none by over 4%. In narrower gaps the spin reaches further, and the errors are larger: for Se⁺ in Si, in PBEsol, 512 sites on a mesh changed the nearest Si's coupling by about 20%, and a weaker one by over a factor of two. Each PAW file was tested on a few small radicals or free ions, against all-electron X2C in PySCF in the same functional, with the coupling's operator by our own code. Each isotope below has VASP's error in a for the worst test with s-like spin, and for the worst with pure p or d spin, whose a comes from polarisation alone, where there was such a test. Those errors are percentages of the all-electron HSE06 value, and a positive one lies on the side away from zero. With p or d spin, much of r²SCAN's and PBEsol's difference from HSE06 in a is this error in the core's treatment, so b and the atoms' spins compare the functionals more fairly. The field gradients weren't tested in that way. Quadrupole couplings of B, Zn, Ga, Ge and In may be somewhat off. Searching 61 defects again, with three times the random moves, found a lower state at 7 of their 183 stable charges (4%).", "definitions": "Couplings are for H = S·A·I, with the state's whole spin S, and include the sign of the isotope's magnetic moment. The isotropic part a is the contact term. The axial part b is half of the dipolar principal value of largest size, so an axial tensor has a + 2b along its axis and a − b across it. At g = 2, 28.0 MHz splits a line by 1 mT. Vzz is the electric field gradient's principal value of largest size, and η is |Vxx − Vyy|/|Vzz|. In the methods other than HSE06, b and Vzz are from the principal values whose axes lie nearest to HSE06's. An atom's spin is the net spin, in electrons, of all the space that is nearer to it than to any other atom, so a vacancy's is shared among its neighbours. The parts by angular momentum are those within its PAW sphere, which misses much of a diffuse orbital and can take in some of a neighbour's. Places are in Å from the defect's middle. They and the axes are in the Cartesian frame of the primitive cell below. A small v is a vacancy.", "notes": ["Another state, with Sz = 1/2, was relaxed too, and in HSE06 lies 0.09 eV above this one. That one has opposed spins, and so is a mixture of spin states, whose own energies usually lie further apart."], "structure_in_HSE06": {"in_words": "One C lies on a 4-fold site of Si, with 4 C at 1.57 to 1.69 Å. A 4-fold site of Si is empty, 3.14 Å from the C. A host's atom between the sites, with an empty site beside it, has sometimes just swung aside, with its bonds whole.", "atoms_as_element_x_y_z_spin": ["C 0.79 0.46 -1.27 -0.01", "C 0.93 0.54 0.29 0.72", "C 2.13 -0.36 -1.83 0.01", "C 0.76 2.03 -1.83 0.01", "C -0.60 -0.34 -1.79 0.07", "C -2.45 0.51 0.62 0.57", "C -0.79 -2.38 0.61 0.57", "C -0.81 -0.46 3.32 0.54"]}, "spin_on_all_atoms_by_element": {"HSE06": {"C": 2.86, "Si": 0.14}, "DD-PBE0": {"C": 2.83, "Si": 0.17}, "r²SCAN": {"C": 2.88, "Si": 0.12}, "PBEsol": {"C": 2.76, "Si": 0.24}, "PBEsol on the mesh": {"C": 2.76, "Si": 0.24}}, "isotopes": {"¹³C": {"I": "1/2", "γ/2π_MHz/T": 10.708, "natural_abundance_percent": 1.07, "tests_on_radicals": {"with s-like spin": {"all_electron_a_in_HSE06_MHz": 288, "VASP's_error_percent": {"HSE06": 1, "r²SCAN": 9, "PBEsol": 5}}, "with pure p spin": {"all_electron_a_in_HSE06_MHz": 83.2, "VASP's_error_percent": {"HSE06": 5, "r²SCAN": 40, "PBEsol": 19}}, "VASP's_error_in_b_in_HSE06_percent": 3}}, "²⁹Si": {"I": "1/2", "γ/2π_MHz/T": -8.465, "natural_abundance_percent": 4.6832, "tests_on_radicals": {"with s-like spin": {"all_electron_a_in_HSE06_MHz": -416, "VASP's_error_percent": {"HSE06": 1, "r²SCAN": -5, "PBEsol": 2}}, "with pure p spin": {"all_electron_a_in_HSE06_MHz": -145, "VASP's_error_percent": {"HSE06": 3, "r²SCAN": -15, "PBEsol": 8}}, "VASP's_error_in_b_in_HSE06_percent": -1}}}, "about_the_shells": "No symmetry was imposed on the runs. The approximate point group has those of the crystal's operations that keep the nearby atoms within 0.07 Å (0.2 Å in a flexible network, if its bonds match), and the main spins and their couplings within 15%, in HSE06 or on a mesh if one was run. Spins and tensors are averaged over it, since the supercell and its k-point often have less symmetry than the defect. Where they split like nuclei by more than that, the group found is too low. A shell is the nuclei of one element that lie about as far from the defect's middle and whose principal values match within about 5% of the largest, by symmetry or by chance. Its values are their mean, and its place, neighbours and axis are those of one of them. Only the defect's own atoms, those with the most spin and the most strongly coupled are given, and none that lies nearly as close to the defect's image in the next cell. The values are for one frozen structure, whose spin can be gathered on fewer atoms than ESR finds. A real centre that hops or tunnels between like distortions shows their average, and one on another of the host's sites may differ.", "approximate_point_group": "Cs", "shells": [{"nucleus": "¹³C", "count": 1, "role": "the defect's own", "place_Å": "0.79 0.46 -1.27", "from_the_nearest_atom_with_the_most_spin_Å": 1.57, "neighbours": "4 C at 1.57 to 1.69 Å", "spin_on_each_atom": {"HSE06": -0.012, "DD-PBE0": -0.008, "r²SCAN": -0.015, "PBEsol": -0.001, "PBEsol on the mesh": 0.0}, "spin_in_its_sphere_in_HSE06": {"s": -0.005, "p": -0.02}, "isotropic_a_MHz": {"HSE06": -9.9, "DD-PBE0": -8.89, "r²SCAN": -9.42, "PBEsol": -7.36, "PBEsol on the mesh": -7.06}, "core's_part_of_a_in_HSE06_MHz": 1.28, "axial_b_MHz": {"HSE06": 0.35, "DD-PBE0": 0.35, "r²SCAN": 0.35, "PBEsol": 0.32, "PBEsol on the mesh": 0.32}, "principal_values_in_HSE06_MHz": [-10.3, -10.2, -9.21], "axis_of_b_in_HSE06": "-0.10 -0.06 0.99"}, {"nucleus": "¹³C", "count": 1, "role": "the one with the most spin in HSE06", "place_Å": "0.93 0.54 0.29", "neighbours": "1 C at 1.57 Å and 2 Si at 1.88 to 1.89 Å", "spin_on_each_atom": {"HSE06": 0.72, "DD-PBE0": 0.7, "r²SCAN": 0.717, "PBEsol": 0.646, "PBEsol on the mesh": 0.649}, "spin_in_its_sphere_in_HSE06": {"s": 0.03, "p": 0.365}, "isotropic_a_MHz": {"HSE06": 41.3, "DD-PBE0": 37.4, "r²SCAN": 58.5, "PBEsol": 30.6, "PBEsol on the mesh": 31.2}, "core's_part_of_a_in_HSE06_MHz": -25.1, "axial_b_MHz": {"HSE06": 21.6, "DD-PBE0": 21.2, "r²SCAN": 22.2, "PBEsol": 19.3, "PBEsol on the mesh": 19.3}, "principal_values_in_HSE06_MHz": [84.4, 20.2, 19.2], "axis_of_b_in_HSE06": "0.84 0.48 -0.25"}, {"nucleus": "¹³C", "count": 1, "place_Å": "-0.81 -0.46 3.32", "from_the_nearest_atom_with_the_most_spin_Å": 3.63, "neighbours": "3 Si at 1.83 Å", "spin_on_each_atom": {"HSE06": 0.541, "DD-PBE0": 0.528, "r²SCAN": 0.537, "PBEsol": 0.491, "PBEsol on the mesh": 0.491}, "spin_in_its_sphere_in_HSE06": {"s": 0.028, "p": 0.27}, "isotropic_a_MHz": {"HSE06": 46.7, "DD-PBE0": 43.3, "r²SCAN": 57.3, "PBEsol": 37.8, "PBEsol on the mesh": 38.9}, "core's_part_of_a_in_HSE06_MHz": -17.6, "axial_b_MHz": {"HSE06": 15.6, "DD-PBE0": 15.3, "r²SCAN": 16.0, "PBEsol": 13.9, "PBEsol on the mesh": 13.8}, "principal_values_in_HSE06_MHz": [77.9, 31.1, 31.0], "axis_of_b_in_HSE06": "0.02 0.01 1.00"}, {"nucleus": "¹³C", "count": 2, "place_Å": "-0.79 -2.38 0.61", "from_the_nearest_atom_with_the_most_spin_Å": 3.41, "neighbours": "3 Si at 1.82 to 1.84 Å", "spin_on_each_atom": {"HSE06": 0.567, "DD-PBE0": 0.552, "r²SCAN": 0.566, "PBEsol": 0.517, "PBEsol on the mesh": 0.522}, "spin_in_its_sphere_in_HSE06": {"s": 0.027, "p": 0.284}, "isotropic_a_MHz": {"HSE06": 42.4, "DD-PBE0": 39.0, "r²SCAN": 54.3, "PBEsol": 33.6, "PBEsol on the mesh": 34.8}, "core's_part_of_a_in_HSE06_MHz": -18.8, "axial_b_MHz": {"HSE06": 16.4, "DD-PBE0": 16.0, "r²SCAN": 16.9, "PBEsol": 14.6, "PBEsol on the mesh": 14.7}, "principal_values_in_HSE06_MHz": [75.2, 26.1, 25.9], "axis_of_b_in_HSE06": "-0.02 0.94 0.35"}, {"nucleus": "¹³C", "count": 1, "place_Å": "-0.60 -0.34 -1.79", "from_the_nearest_atom_with_the_most_spin_Å": 2.73, "neighbours": "1 C at 1.69 Å and 3 Si at 1.93 to 1.94 Å", "spin_on_each_atom": {"HSE06": 0.067, "DD-PBE0": 0.068, "r²SCAN": 0.07, "PBEsol": 0.074, "PBEsol on the mesh": 0.076}, "spin_in_its_sphere_in_HSE06": {"s": 0.006, "p": 0.039}, "isotropic_a_MHz": {"HSE06": 12.3, "DD-PBE0": 12.4, "r²SCAN": 14.4, "PBEsol": 13.2, "PBEsol on the mesh": 13.0}, "core's_part_of_a_in_HSE06_MHz": -2.49, "axial_b_MHz": {"HSE06": -0.8, "DD-PBE0": -0.83, "r²SCAN": -0.84, "PBEsol": -0.93, "PBEsol on the mesh": -0.87}, "principal_values_in_HSE06_MHz": [13.9, 12.3, 10.7]}, {"nucleus": "²⁹Si", "count": 2, "place_Å": "2.25 -0.46 1.20", "from_the_nearest_atom_with_the_most_spin_Å": 1.88, "neighbours": "4 C at 1.87 to 1.92 Å", "spin_on_each_atom": {"HSE06": 0.006, "DD-PBE0": 0.008, "r²SCAN": 0.003, "PBEsol": 0.012, "PBEsol on the mesh": 0.011}, "spin_in_its_sphere_in_HSE06": {"s": -0.004, "p": -0.009, "d": 0.01}, "isotropic_a_MHz": {"HSE06": 12.3, "DD-PBE0": 11.2, "r²SCAN": 12.3, "PBEsol": 9.45, "PBEsol on the mesh": 9.27}, "axial_b_MHz": {"HSE06": 0.28, "DD-PBE0": 0.24, "r²SCAN": 0.27, "PBEsol": 0.16, "PBEsol on the mesh": 0.14}, "principal_values_in_HSE06_MHz": [12.9, 12.1, 11.9], "axis_of_b_in_HSE06": "0.97 -0.11 0.21"}, {"nucleus": "²⁹Si", "count": 2, "place_Å": "0.74 -3.11 1.29", "from_the_nearest_atom_with_the_most_spin_Å": 3.79, "neighbours": "4 C at 1.82 to 1.90 Å", "spin_on_each_atom": {"HSE06": 0.005, "DD-PBE0": 0.007, "r²SCAN": 0.003, "PBEsol": 0.011, "PBEsol on the mesh": 0.013}, "spin_in_its_sphere_in_HSE06": {"s": -0.003, "p": -0.006, "d": 0.009}, "isotropic_a_MHz": {"HSE06": 10.2, "DD-PBE0": 9.21, "r²SCAN": 9.68, "PBEsol": 7.58, "PBEsol on the mesh": 5.94}, "axial_b_MHz": {"HSE06": -0.19, "DD-PBE0": -0.22, "r²SCAN": -0.2, "PBEsol": -0.25, "PBEsol on the mesh": -0.15}, "principal_values_in_HSE06_MHz": [10.5, 10.3, 9.78], "axis_of_b_in_HSE06": "0.78 -0.48 0.41"}, {"nucleus": "²⁹Si", "count": 2, "place_Å": "-2.26 0.44 -1.21", "from_the_nearest_atom_with_the_most_spin_Å": 3.52, "neighbours": "4 C at 1.84 to 1.93 Å", "spin_on_each_atom": {"HSE06": 0.012, "DD-PBE0": 0.014, "r²SCAN": 0.01, "PBEsol": 0.017, "PBEsol on the mesh": 0.017}, "spin_in_its_sphere_in_HSE06": {"s": -0.003, "p": -0.005, "d": 0.01}, "isotropic_a_MHz": {"HSE06": 8.74, "DD-PBE0": 7.88, "r²SCAN": 8.52, "PBEsol": 6.46, "PBEsol on the mesh": 6.51}, "axial_b_MHz": {"HSE06": -0.31, "DD-PBE0": -0.33, "r²SCAN": -0.33, "PBEsol": -0.33, "PBEsol on the mesh": -0.32}, "principal_values_in_HSE06_MHz": [9.17, 8.93, 8.11], "axis_of_b_in_HSE06": "-0.55 0.32 0.78"}], "zero_field_splitting": {"about": "It's for H = D(Sz² − S(S+1)/3) + E(Sx² − Sy²), and has only the electrons' magnetic dipole interaction, in one spin-polarised determinant. That leaves out spin–orbit coupling, which matters beside heavier atoms, or where two spins share one atom or a diatomic. It isn't corrected for spin contamination, which can change it by tens of per cent. A D or an E under about 150 MHz can be wholly the supercell's, and where E is near D/3, D's sign means little. Unless symmetry makes it zero, a small E beside a large D is rough, and is given only as a bound. It missed its check against 8 measured centres in diamond, SiC and h-BN: HSE06's median error in D's size was 42%, with 6 too large, and PBEsol's was 23%.", "D_MHz": {"HSE06": 378, "DD-PBE0": 345, "r²SCAN": 418, "PBEsol": 286}, "size_of_E_MHz": {"HSE06": 123, "DD-PBE0": 111, "r²SCAN": 136, "PBEsol": 80}, "axis_in_HSE06": "0.21 0.12 0.97"}, "agreement_between_methods": {"about": "Each is against HSE06. The overlap is 1 − Σ|s − s′|/Σ(|s| + |s′|) over all atoms, and is 1 where their spins are the same. The counts and the mean are over the shells above that have a principal value of 5 MHz or more in HSE06, and the mean is of the changes' sizes, in the principal value whose axis lies nearest to that of HSE06's largest.", "DD-PBE0": {"overlap_of_the_atoms'_spins": 0.98, "shells_with_the_same_sign_of_a": "8 of 8", "same_strongest_shell": true, "mean_change_in_the_largest_principal_value_percent": 7}, "r²SCAN": {"overlap_of_the_atoms'_spins": 0.99, "shells_with_the_same_sign_of_a": "8 of 8", "same_strongest_shell": true, "mean_change_in_the_largest_principal_value_percent": 10}, "PBEsol": {"overlap_of_the_atoms'_spins": 0.93, "shells_with_the_same_sign_of_a": "8 of 8", "same_strongest_shell": true, "mean_change_in_the_largest_principal_value_percent": 19}}, "host_crystal": {"space_group": "P6_3mc", "primitive_cell_Å": ["3.0779 0.0000 0.0000", "-1.5390 2.6655 0.0000", "0.0000 0.0000 10.0772"], "supercell_matrix": [[0, 4, 0], [2, -1, -1], [-5, -2, 0]], "nearest_image_Å": 12.3}, "run_times": ["a rough start in PBEsol or PBEsol+U, an HSE06 relaxation, and the couplings in HSE06 and then in the three other methods, and in PBEsol on a mesh, in VASP (159 atoms): 3,860 s on 16 vCPUs (AMD EPYC).", "a rough start in PBEsol or PBEsol+U and an HSE06 relaxation of the other state, in VASP (159 atoms): 1,070 s on 16 vCPUs (AMD EPYC)."]}